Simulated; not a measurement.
{"fragment": "Ir(hfac)(CO)", "formula": "IrC6HO3F6", "abbreviations": {"hfac": "hexafluoroacetylacetonate, C5HO2F6"}, "face": "Ir(111)", "about": "Part of a network of reactions for the thermal atomic layer deposition of Ir on itself. The slab was cut from the crystal at rev-vdW-DF2's lattice (a = 3.859 Å), and is 11.1 Å thick, with its lowest 67% of atoms held. In rev-vdW-DF2's tests of this slab with Cl, CO and an adatom, a finer k-mesh than the energies' moved an energy of adsorption by up to 0.02 eV (1.0%), a wider cell (where the site was the same) by 0.05 eV (2.3%), and more held layers by 0.06 eV (2.9%), where the percentages are of those energies' mean size.", "method": "Plane-wave PAW DFT. rev-vdW-DF2 made the structures and vibrations, from starts that learned potentials proposed, and r²SCAN+rVV10, optB88-vdW and RPBE are single points on those structures. optB88-vdW is close kin to rev-vdW-DF2, so their agreement shows little, and RPBE has no dispersion, so it binds large fragments too weakly. A star marks what is adsorbed. Each fragment is alone in its cell on a clean face, where a film that grows is crowded and rough. Energies are electronic, with no zero-point energy unless they say so. The slab is Ir150, with its lowest 100 atoms held, in a cell of 1.61 nm² by 30 Å, with a dipole correction. Its k-mesh is 2×2 shifted for structures and 3×3 shifted for energies, which are extrapolated from a Gaussian smearing of 0.2 eV. Each energy had a search for lower electronic states. rev-vdW-DF2's also tested for a magnet, and the other methods have spin only where it found one. Free molecules and solids were relaxed in rev-vdW-DF2 too, in cells and meshes of their own, and each method has one cutoff for them and the slab. Atoms count as bonded within 1.22 times the sum of their covalent radii plus 0.1 Å, and hollows of different stacking aren't told apart. Wavenumbers are with the slab held still, so by the reduced mass the stretch of a bond to one of its atoms is too low, by up to about half where that atom is much the lighter.", "search": "The learned potential PET-MAD relaxed 112 starts, which were made by docking it at random sites. It then tried 96 changes to the lowest. Another learned potential relaxed 144 more starts. DFT relaxed 4 of the proposed structures.", "known_errors": ["Against 9 binding energies of H, O and small molecules on Ru, Rh and Ir, derived from measurements, the mean absolute error was 0.33 eV (29% of the mean size) in rev-vdW-DF2, 0.49 (43%) in r²SCAN+rVV10, 0.33 (29%) in optB88-vdW and 0.29 (25%) in RPBE. In rev-vdW-DF2, all of them were too strong. RPBE's error is mostly that of NH₃ and two alkanes, which it binds too weakly or not at all. In rev-vdW-DF2, 7 differences between them of over 0.2 eV (0.61 on average) were 25% off, and 100% had the right sign. So rev-vdW-DF2 missed our pass mark (0.2 eV and 25%, with differences under 50% off and 85% right in sign). Trends between faces are barely tested. No measured case had a halogen, a precursor or a large ligand, or was on Mo or a compound.", "In all 26 whole reactions that were checked against tabulated enthalpies (of metal halides, carbonyls and RuO₄), all four methods put the way from the gaseous precursor to the film too far uphill, by a mean 1.6 to 1.9 eV a molecule (47% to 57% of the mean size). Their spread doesn't show this error, and how it's shared among the steps is unknown.", "A random 75 early fragments were searched again, about three times as hard and from another seed. In rev-vdW-DF2 that found a state over 0.1 eV lower (3% of a mean formation energy) in 6 of them, by at most 0.8 eV. The larger ones among them had had about 50 to 65 starts on PET-MAD, where later ones have 112."], "first_starts_that_became_something_else_on_PET-MAD": {"IrH(CF3C(O)CC(CF3)O)(CO)*": 2, "Ir(CF3C(O)CHC(CF)O)(CO)* + 2 F*": 1, "Ir(CF2C(O)CHC(CF3)O)(CO)* + F*": 1, "Ir(CF3C(O)CHCO)(CO)* + CF3*": 1, "others": 1}, "formation_energy_eV": {"reaction": "Ir(solid) + 6 CH4(g) + 3 H2O(g) + 6 HF(g) → Ir(hfac)(CO)* + 17.5 H2(g)", "rev-vdW-DF2": 10.58, "r²SCAN+rVV10": 11.03, "optB88-vdW": 10.06, "RPBE": 14.21, "range": "4.15 eV, 36% of their mean size (0.97 eV without RPBE)", "signs": "agree"}, "in_rev-vdW-DF2": {"bonded": "Ir to 3 Ir; O to 1 Ir; C to 1 Ir (×2)", "bonds_to_the_slab_Å": {"Ir1–Ir(s)": [2.6, 2.71, 2.89], "O4–Ir(s)": [2.07], "C5–Ir(s)": [2.17], "C6–Ir(s)": [2.19]}, "own_bonds_Å": {"Ir1–C2": 1.82, "C2–O3": 1.16, "Ir1–O4": 2.14, "O4–C5": 1.43, "C5–C6": 1.51, "C6–C8": 1.45, "Ir1–O9": 2.09, "C8–O9": 1.26, "C8–C10": 1.55, "C10–F11": 1.35, "C10–F12": 1.35, "C10–F13": 1.35, "C5–C14": 1.54, "C14–F15": 1.36, "C14–F16": 1.35, "C14–F17": 1.35}, "bader_charge_e": -0.54, "bader_charges_e": {"Ir1": 0.62, "C2": 0.95, "O3": -1.09, "O4": -0.96, "C5": 0.4, "C6": -0.1, "C8": 0.83, "O9": -1.04, "C10": 1.78, "F11": -0.64, "F12": -0.62, "F13": -0.61, "C14": 1.75, "F15": -0.62, "F16": -0.64, "F17": -0.64}, "work_function_eV": {"clean": 5.75, "with_it": 5.84}, "d_band_centre_of_the_bonded_atoms_when_clean_eV": -2.13, "largest_move_of_a_slab_atom_Å": 0.14, "wavenumbers_cm-1": "33 44 47 53 61 64 70 83 92 95 123 140 168 185 198 244 264 276 336 364 435 449 476 478 483 502 512 524 551 560 582 623 677 701 739 777 847 893 983 1015 1060 1088 1101 1116 1124 1176 1204 1353 1493 1973 2989", "poses_and_their_eV_above_it_on_the_structures_mesh": [["Ir to 3 Ir; O to 1 Ir; C to 1 Ir (×2)", 0.0], ["Ir to 3 Ir; C to 1 Ir (×3)", 0.05], ["Ir to 3 Ir; C to 1 Ir", 0.12]], "structure_Å": "Ir1 0.00 0.00 2.24; C2 1.59 -0.65 2.81; O3 2.58 -1.05 3.29; O4 -1.84 1.08 2.00; C5 -3.19 0.61 2.06; C6 -3.26 -0.89 2.19; H7 -4.29 -1.22 2.37; C8 -2.34 -1.60 3.05; O9 -1.18 -1.28 3.41; C10 -2.81 -2.92 3.72; F11 -4.00 -3.34 3.25; F12 -1.90 -3.90 3.51; F13 -2.93 -2.73 5.05; C14 -3.85 1.34 3.24; F15 -3.23 1.00 4.41; F16 -5.15 0.99 3.37; F17 -3.78 2.68 3.13; Ir(s) 1.31 1.02 0.10; Ir(s) -0.03 -1.39 0.04; Ir(s) -1.44 1.08 -0.03; Ir(s) -4.12 1.01 0.14; Ir(s) -2.83 -1.41 0.10"}, "run_times": ["a search for a fragment's poses with the learned potential PET-MAD (167 atoms): 1,485 s on 16 vCPUs (Intel Xeon).", "relaxations with a learned potential, and not DFT (167 atoms): 41 s on one shared H100.", "rev-vdW-DF2 relaxation of a slab, 5 runs (150 to 167 atoms): 177 to 1,833 s each on 16 vCPUs (AMD EPYC, Intel Xeon).", "a run of the DFT code that needed more memory, 3 runs (150 to 167 atoms): 260 to 319 s each on 16 vCPUs (AMD EPYC).", "rev-vdW-DF2 single point on a slab, with a search for lower electronic states, 3 runs (150 to 167 atoms): 962 to 2,853 s each on 32 vCPUs (AMD EPYC, Intel Xeon).", "r²SCAN+rVV10 single point on a slab, with a search for lower electronic states, 2 runs (150 to 167 atoms): 475 to 1,041 s each on 16 vCPUs (AMD EPYC, Intel Xeon).", "optB88-vdW single point on a slab, with a search for lower electronic states, 2 runs (150 to 167 atoms): 189 to 332 s each on 16 vCPUs (AMD EPYC).", "RPBE single point on a slab, with a search for lower electronic states, 2 runs (150 to 167 atoms): 123 to 207 s each on 16 vCPUs (AMD EPYC).", "rev-vdW-DF2 single point on a slab, with a search for lower electronic states (150 atoms): 111 s on 16 vCPUs (AMD EPYC).", "rev-vdW-DF2 force constants of an adsorbate by finite differences in the DFT code, 3 runs (167 atoms): 2,331 to 3,370 s each on 16 vCPUs (Intel Xeon)."]}